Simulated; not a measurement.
{"step": "WCl* + H* → W* + HCl*", "face": "W(110)", "about": "Part of a network of reactions for the thermal atomic layer deposition of W on itself. The slab was cut from the crystal at rev-vdW-DF2's lattice (a = 3.172 Å), and is 6.7 Å thick, with its lowest 50% of atoms held. In rev-vdW-DF2's tests of this slab with Cl, CO and an adatom, a finer k-mesh than the energies' moved an energy of adsorption by up to 0.04 eV (2.1%), a wider cell (where the site was the same) by 0.010 eV (0.5%), and more held layers by 0.02 eV (0.8%), where the percentages are of those energies' mean size.", "method": "Plane-wave PAW DFT in our DFT code. rev-vdW-DF2 made the structures and vibrations, from starts that learned potentials proposed, and r²SCAN+rVV10, optB88-vdW and RPBE are single points on those structures. optB88-vdW is close kin to rev-vdW-DF2, so their agreement shows little, and RPBE has no dispersion, so it binds large fragments too weakly. A star marks what is adsorbed. Each fragment is alone in its cell on a clean face, where a film that grows is crowded and rough. Energies are electronic, with no zero-point energy unless they say so. The slab is W64, with its lowest 32 atoms held, in a cell of 1.14 nm² by 27.5 Å, with a dipole correction. Its k-mesh is 3×3 for structures and 3×3 for energies, which are extrapolated from a Gaussian smearing of 0.2 eV. Each energy had a search for lower electronic states. rev-vdW-DF2's also tested for a magnet, and the other methods have spin only where it found one. Wavenumbers are with the slab held still, so by the reduced mass the stretch of a bond to one of its atoms is too low, by up to about half where that atom is much the lighter. Reactants and products are each at their lowest found, and apart, from runs that aren't among those timed here. Atoms count as bonded within 1.22 times the sum of their covalent radii plus 0.1 Å, and hollows of different stacking aren't told apart.", "search": "The learned potential PET-MAD began 36 scans and 80 guesses with the bonds half made, and refined the lowest, which it also tried at 24 other places. Another learned potential climbed from 32 copies of the lowest tops. DFT tried 1 of the lowest paths, and a lower one may exist. Moves between sites and conformers are taken to be faster than the step. One calculator jumped between all these structures, which is the likely cause of any warning on its trajectory's energy.", "known_errors": ["Against 15 barriers of small molecules on Ru, Rh, Ir and NiAl, derived from measurements (three are those of functionals that match molecular beams, one of them RPBE), the mean absolute error was 0.41 eV (46% of the mean size) in rev-vdW-DF2, 0.50 (55%) in r²SCAN+rVV10, 0.35 (39%) in optB88-vdW and 0.16 (18%) in RPBE. On average rev-vdW-DF2 put the 7 from the gas 0.56 eV (77%) too low, the 5 splittings on the surface 0.29 eV (31%) too low and the 3 recombinations 0.28 eV (22%) too high. In rev-vdW-DF2, 29 differences between them of over 0.2 eV (0.87 on average) were 58% off, and 86% had the right sign. So rev-vdW-DF2 missed our pass mark (0.2 eV and 25%, with differences under 50% off and 85% right in sign). RPBE met it. Trends between faces are barely tested. No measured case had a halogen, a precursor or a large ligand, or was on Mo or a silicide.", "In all 26 whole reactions that were checked against tabulated enthalpies (of metal halides, carbonyls and RuO₄), all four methods put the way from the gaseous precursor to the film too far uphill, by a mean 1.6 to 1.9 eV a molecule (47% to 57% of the mean size). Their spread doesn't show this error, and how it's shared among the steps is unknown.", "A random 162 steps were searched again on PET-MAD alone, about three times as hard and from another seed. In rev-vdW-DF2 its top was over 0.1 eV lower (about 14% of a typical barrier) in 24, and that much higher in 11. Only 10 of the lower ones were converged saddles that lead to the products, and those were at most 0.5 eV lower.", "As a test of the program alone, VASP made r²SCAN+rVV10 single points on the same structures for 1099 steps of smaller fragments without spin. Its barriers differed from our DFT code's by a mean 0.004 eV (0.6% of their mean size), and by at most 0.03."], "outcome": "On the lowest proposed path DFT couldn't converge this step's saddle, so the barrier is only an estimate, which may be too high or too low. The top is no stationary point: DFT relaxed it with its reacting coordinates held where PET-MAD's path was highest, and with springs on any other bond within the adsorbate that was about to part. Its distances from the slab were held too, as a first relaxation slid away from that point or was otherwise unsound. ", "reaction_energy_eV": {"rev-vdW-DF2": 2.34, "r²SCAN+rVV10": 2.61, "optB88-vdW": 2.35, "RPBE": 2.5, "range": "0.27 eV, 11% of their mean size (0.27 eV without RPBE)", "signs": "agree"}, "in_rev-vdW-DF2": {"apart": {"WCl*": "W to 4 W", "H*": "H to 3 W", "W*": "W to 4 W", "HCl*": "Cl to 1 W"}, "at_the_top": {"bonds_to_the_slab_Å": {"W1–W(s)": [2.4, 2.49, 2.51, 3.02], "Cl2–W(s)": [2.59, 2.6], "H3–W(s)": [1.99, 2.03]}, "own_bonds_Å": {"Cl2–H3": 1.53}, "bader_charge_e": -0.74, "bader_charges_e": {"W1": -0.16, "Cl2": -0.47, "H3": -0.1}, "work_function_eV": {"clean": 5.02, "with_it": 4.54}, "d_band_centre_of_the_bonded_atoms_when_clean_eV": 0.0, "largest_move_of_a_slab_atom_Å": 0.14, "wavenumbers_cm-1": "316i 59i 71 106 116 199 237 395 1037"}}, "notes": ["In rev-vdW-DF2, r²SCAN+rVV10 the top lies below the reactants or the products, so the barrier is only the rise to the higher of those."], "run_times": ["a search for a fragment's poses with the learned potential PET-MAD (66 atoms): 79 s on 16 vCPUs (AMD EPYC).", "a search for a step's saddles with the learned potential PET-MAD (67 atoms): 3,175 s on 16 vCPUs (Intel Xeon).", "rev-vdW-DF2 search for a saddle and its ends in our DFT code, with the learned potential PET-MAD choosing the steps, 2 runs (67 atoms): 1,174 to 23,442 s each on 16 vCPUs (Intel Xeon).", "rev-vdW-DF2 relaxation of a slab in our DFT code (64 atoms): 78 s on 16 vCPUs (Intel Xeon).", "rev-vdW-DF2 single point on a slab in our DFT code, with a search for lower electronic states, 3 runs (64 to 67 atoms): 57 to 1,081 s each on 16 vCPUs (AMD EPYC, Intel Xeon).", "r²SCAN+rVV10 single point on a slab in our DFT code, with a search for lower electronic states, 2 runs (64 to 67 atoms): 205 to 232 s each on 16 vCPUs (AMD EPYC, Intel Xeon).", "optB88-vdW single point on a slab in our DFT code, with a search for lower electronic states, 2 runs (64 to 67 atoms): 48 to 85 s each on 16 vCPUs (AMD EPYC).", "RPBE single point on a slab in our DFT code, with a search for lower electronic states, 2 runs (64 to 67 atoms): 58 to 82 s each on 16 vCPUs (Intel Xeon).", "searches for saddles and their ends with a learned potential, and not DFT (67 atoms): 10 s on one shared H100.", "rev-vdW-DF2 relaxation of a held top in our DFT code, with the learned potential PET-MAD choosing the steps (67 atoms): 296 s on 16 vCPUs (AMD EPYC).", "rev-vdW-DF2 force constants of an adsorbate by finite differences in our DFT code (67 atoms): 832 s on 16 vCPUs (AMD EPYC)."]}